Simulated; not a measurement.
{"formula": "PbSe", "space_group": "Cmcm", "property": "infrared spectrum", "method": {"name": "r²SCAN+rVV10, from the harmonic vibrations at Γ and the Born charges, with the response to a field in r²SCAN", "program": "dft", "known_error": "In our tests of r²SCAN on 200 measured infrared and Raman lines of 41 crystals, half of the frequencies were within 1.6% and nine in ten within 7%, soft ones worst, but no intensity was compared with a measurement."}, "notes": ["By symmetry, the optical modes are 2Ag + 2B1g + 2B3g, seen in Raman spectra alone; and B1u + B2u + B3u, seen in infrared spectra alone.", "The lines are at their harmonic, transverse frequencies. Stability away from Γ wasn't calculated. Intensities are areas, averaged over directions and for a mole of the formula as it's written. A relative one has the largest as 100, and is null where symmetry forbids the line. Brackets give the direction of the field that is absorbed. Only the main shares of the kinetic energy are given. A line with no motion named may still stretch bonds.", "The values leave out spin–orbit coupling.", "The remaining notes are on the crystal's structure and ground state.", "A real form can lie above another if it is made at high pressure or temperature. DFT can also misrank two forms, as r²SCAN puts rutile above anatase, and hcp Co above bcc.", "Without spin–orbit coupling, the gap in r²SCAN+rVV10 of a compound of Pb, Bi or Po can be far wider than the real one, as it is in PbTe and Bi₂Te₃.", "With spin–orbit coupling a gap in r²SCAN+rVV10 is usually too narrow, so it needn't be nearer the real one than the gap without."], "caution": "Some of these results are doubtful; see the notes after them.", "structure": {"cell": {"a": 4.276, "b": 11.997, "c": 4.432}, "sites": [["Pb", "4c", 0, 0.1284, 0.25], ["Se", "4c", 0, 0.3624, 0.25]], "relaxed_in": "r²SCAN+rVV10", "starting_structure": "a calculated one from the Materials Project"}, "values": {"infrared_active_lines": 3, "strongest_line_cm-1": 19, "its_intensity_km_per_mol": 445, "total_intensity_km_per_mol": 987, "highest_polar_longitudinal_frequency_cm-1": 171, "lines": [{"frequency_cm-1": 19, "symmetry": "B1u (∥ c)", "relative_intensity": 100, "raman_active": false, "kinetic_energy": "Se 72%, Pb 28%", "motion": "stretches Pb–Se"}, {"frequency_cm-1": 28, "symmetry": "B1g", "relative_intensity": null, "raman_active": true, "kinetic_energy": "Pb 99%"}, {"frequency_cm-1": 39, "symmetry": "B3g", "relative_intensity": null, "raman_active": true, "kinetic_energy": "Pb 97%"}, {"frequency_cm-1": 43, "symmetry": "B3u (∥ a)", "relative_intensity": 89, "raman_active": false, "kinetic_energy": "Se 72%, Pb 28%", "motion": "stretches Pb–Se"}, {"frequency_cm-1": 58, "symmetry": "Ag", "relative_intensity": null, "raman_active": true, "kinetic_energy": "Pb 77%, Se 23%"}, {"frequency_cm-1": 94, "symmetry": "B3g", "relative_intensity": null, "raman_active": true, "kinetic_energy": "Se 97%", "motion": "stretches Pb–Se"}, {"frequency_cm-1": 98, "symmetry": "B1g", "relative_intensity": null, "raman_active": true, "kinetic_energy": "Se 99%", "motion": "stretches Pb–Se"}, {"frequency_cm-1": 132, "symmetry": "B2u (∥ b)", "relative_intensity": 32, "raman_active": false, "kinetic_energy": "Se 72%, Pb 28%"}, {"frequency_cm-1": 144, "symmetry": "Ag", "relative_intensity": null, "raman_active": true, "kinetic_energy": "Se 77%, Pb 23%"}]}, "measured": ["Measured on PbSe (NaCl type, Fm-3m): zone-centre LO phonon 133 cm⁻¹ (300 K).", "Measured on PbSe (phase not stated): zone-centre LO phonon 16.5 meV (4.2 K, tunnel diode conductance)."], "ground_state": {"method": "r²SCAN+rVV10", "program": "dft", "energy_above_hull_meV_per_atom": 35, "magnetic_order": "none"}, "notes_on_the_results": {"notes": ["The second strongest line, at 43 cm⁻¹, is 89% as strong as the strongest, so a small error could make them change places.", "The Born charges, as means over directions and each element's atoms, are 4.28 for Pb and −4.28 for Se.", "The polar mode at 19 cm⁻¹ is so soft that a small error in the forces would move it far.", "The lowest vibration at Γ, at 19 cm⁻¹, is too near zero to tell whether the crystal would distort.", "The remaining notes are on the crystal's structure and ground state.", "The crystal lies 35 meV per atom above another structure of this formula, a measured one (COD 9011360) in space group Fm-3m."]}, "run_times": {"this_property": ["r²SCAN+rVV10 finite-difference Γ-point phonons with their ground state, 2 runs (4 atoms): 50 s (200 k-points) and 55 s (864 k-points) on 16 vCPUs.", "r²SCAN DFPT permittivity and Born charges with their ground state (4 atoms, 200 k-points, 1,440-point k-mesh for the field's response in a reduced basis): 8.2 min on 4 vCPUs (Intel Xeon).", "Together these used 61 vCPU-minutes."]}}